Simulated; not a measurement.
{"formula": "Sr3MgSi2O8", "space_group": "P-3m1", "property": "effective masses", "method": {"name": "r²SCAN without spin–orbit coupling or phonons, as the bare bands' conductivity masses, averaged over each edge's carriers at 300 K", "program": "The DFT code and BoltzTraP2 26.3.1", "known_error": "We have no test on bands as narrow as its holes', whose masses depend strongly on the functional, and whose real carriers often hop as small polarons, while in our tests the electrons' masses of 12 semiconductors were 8% off HSE06's."}, "notes": ["A carrier's mass is the harmonic mean over directions.", "The distance to the next band is the least at one k-point, among the states within 0.1 eV of the edge.", "Coordinates of k are in the reciprocal axes of the conventional cell.", "The remaining notes are on the crystal's structure and ground state.", "The gap in r²SCAN is typically 20 to 30% too narrow, by our tests."], "values": {"electron_mass_mₑ": 0.43, "electron_masses_by_direction_mₑ": {"in the ab plane": 0.41, "along c": 0.48}, "electron_density_of_states_mass_mₑ": 0.43, "effective_density_of_conduction_states_at_300_K_per_cm3": 7e+18, "conduction_bottom_at": "Γ", "distance_to_the_next_conduction_band_eV": 0.85, "hole_mass_mₑ": 4.0, "hole_masses_by_direction_mₑ": {"in the ab plane": 5.7, "along c": 2.5}, "hole_density_of_states_mass_mₑ": 12, "effective_density_of_valence_states_at_300_K_per_cm3": 1.1e+21, "valence_top_at": "near k = (0.31, 0, 0.11)", "distance_to_the_next_valence_band_eV": 0.0}, "structure": {"cell": {"a": 5.449, "c": 6.925}, "sites": [["Sr", "1a", 0, 0, 0], ["Sr", "2d", "1/3", "2/3", 0.3419], ["Mg", "1b", 0, 0, 0.5], ["Si", "2d", "1/3", "2/3", 0.7775], ["O", "2d", "1/3", "2/3", 0.0075], ["O", "6i", 0.1733, 0.8267, 0.6841]], "relaxed_in": "r²SCAN", "starting_structure": "a calculated one from the Alexandria database"}, "ground_state": {"method": "r²SCAN", "program": "dft", "energy_above_hull_meV_per_atom": 6, "magnetic_order": "none"}, "notes_on_the_results": {"notes": ["The remaining notes are on the crystal's structure and ground state.", "The crystal lies 6 meV per atom above another structure of this formula, one from the Materials Project in space group C2/c."]}, "run_times": {"this_property": ["r²SCAN single point with band energies, 3 runs (14 atoms, 72 k-points): from 6 s (bands at 1 k-point) to 13 s (bands at 73 k-points) on 4 vCPUs (AMD EPYC), summing to 30 s.", "r²SCAN single point with band energies, 4 runs (14 atoms, 72 k-points): from 7 s (bands at 233 k-points) to 13 s (bands at 320 k-points) on 16 vCPUs (AMD EPYC), summing to 39 s.", "BoltzTraP2, band interpolation and Boltzmann transport (14 atoms, 7 bands, 559 irreducible k-points): 24 s on 4 vCPUs (AMD EPYC).", "Together these used 14 vCPU-minutes."]}}